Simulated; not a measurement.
{"formula": "In2ZrNb2S6", "space_group": "R32", "property": "electric field gradients and quadrupole couplings", "method": {"name": "r²SCAN+rVV10", "program": "dft", "known_error": "In our tests on 74 crystals, none a known magnet or with a U, 83 quadrupole couplings lay typically 10% from the measured ones, but small ones can be far off, and in four salts with nearly degenerate d orbitals Fe's Mössbauer splittings were mostly 1.6 to 3 times too large."}, "notes": ["The gradients are for atoms at rest. Vzz is the tensor's principal value of largest size. A coupling is the size of eQVzz/h, for the isotope's tabulated quadrupole moment Q (Stone, IAEA, INDC(NDS)-0833, 2021).", "Spin–orbit coupling is left out, which can move the gradients at and beside In. In our tests it moved some heavy elements' by next to nothing, and Bi's in Bi₂Se₃ by over half.", "The gradients are those of the magnetic state, whose order, uneven filling of the orbitals or slight distortion can give a site a gradient or an asymmetry that the structure's symmetry forbids. Where it makes a site's atoms differ, the largest is given. An NQR line leaves out the hyperfine field of that order, which would split it."], "caution": "Some of these results are doubtful; see the notes after them.", "values": {"sites": {"In": {"Vzz_1e21_V_per_m2": -4.02, "asymmetry": 0.0, "Vzz_axis": "along c", "isotope": "115In", "quadrupole_coupling_size_MHz": 75.1, "highest_NQR_line_MHz": 12.5}, "Zr": {"Vzz_1e21_V_per_m2": -1.72, "asymmetry": 0.0, "isotope": "91Zr", "quadrupole_coupling_size_MHz": 7.33, "highest_NQR_line_MHz": 2.2}, "Nb": {"Vzz_1e21_V_per_m2": -5.09, "asymmetry": 0.0, "isotope": "93Nb", "quadrupole_coupling_size_MHz": 39.4, "highest_NQR_line_MHz": 6.56}, "S": {"Vzz_1e21_V_per_m2": 2.48, "asymmetry": 0.69, "isotope": "33S", "quadrupole_coupling_size_MHz": 4.15, "highest_NQR_line_MHz": 2.24}}}, "structure": {"cell": {"a": 5.934, "c": 24.258}, "sites": [["In", "6c", 0, 0, 0.1826], ["Zr", "3a", 0, 0, 0], ["Nb", "6c", 0, 0, 0.3337], ["S", "18f", 0.0006, 0.3447, 0.0643]], "relaxed_in": "r²SCAN+rVV10", "starting_structure": "a calculated one, made by putting other elements into a structure from the Materials Project or the Crystallography Open Database and relaxing it with the learned potential PET-OMat"}, "ground_state": {"method": "r²SCAN+rVV10", "program": "dft", "energy_above_hull_meV_per_atom": 84, "magnetic_order": "ferromagnetic", "kind_of_order_is_decided_in_this_method": false}, "notes_on_the_results": {"notes": ["By Löwdin's projections, In's p orbital along the axis of Vzz holds 0.41 electrons, and the two across it 0.37 each on average. These counts move charge from anions to cations, so they compare only between sites with like neighbours, and to about 0.03 electron. In our tests an imbalance of under 0.2 electron followed the gradient poorly.", "At Zr, Nb and S, a coarser mesh of k-points may change the gradient by up to a quarter, or by 0.04 × 10²¹ V/m² where it is small.", "The remaining notes are on the crystal's structure and ground state.", "The magnetic order is undecided, since the lowest states are too close to rank with confidence. DFT often gives a metal weak moments that the real one lacks, so this one's may not be real."]}, "run_times": {"this_property": ["r²SCAN+rVV10 single point with electric field gradients, 2 runs (11 atoms, spin-polarised): 41 s (392 k-points) and 79 s (864 k-points) on 16 vCPUs (AMD EPYC).", "r²SCAN+rVV10 single point (11 atoms, 392 k-points, spin-polarised): 44 s on 16 vCPUs (AMD EPYC).", "Together these used 44 vCPU-minutes."]}}